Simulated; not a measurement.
{"formula": "CaY2F8", "space_group": "Fmm2", "property": "refractive index and optical absorption", "method": {"name": "r²SCAN by independent particles, moved to HSE06's gap, without excitons, local fields, phonons or spin–orbit coupling", "program": "dft", "known_error": "In our tests on 54 crystals with direct gaps over 1.2 eV, it missed the refractive index measured below the gap by 3% on average, while Abbe numbers were about a quarter too high, and absorption near the edge was often only half the measured."}, "notes": ["The onsets rest on HSE06's gap, which is too narrow in such halides, and leave out excitons, which lower a real edge and so take back part of that error. In our tests on five, that gap lay from 1.5 eV under the measured edge of absorption to 0.3 above it.", "The remaining notes are on the crystal's structure and ground state.", "The gap of a halide in r²SCAN is typically 25 to 35% too narrow, by our tests."], "structure": {"cell": {"a": 7.135, "b": 10.721, "c": 8.369}, "sites": [["Ca", "4a", 0, 0, 0], ["Y", "8c", 0, 0.1791, 0.4068], ["F", "4a", 0, 0, 0.2593], ["F", "4a", 0, 0, 0.5527], ["F", "8c", 0, 0.2281, 0.1462], ["F", "16e", 0.1922, 0.1404, 0.8957]], "relaxed_in": "r²SCAN", "starting_structure": "a calculated one from the Alexandria database"}, "values": {"refractive_index_at_long_wavelengths": 1.47, "electronic_permittivity": 2.17, "refractive_index_at_589_nm": 1.48, "refractive_index_at_589_nm_by_polarisation": {"along a": 1.48, "along b": 1.49, "along c": 1.48}, "birefringence_at_long_wavelengths": 0.015, "birefringence_at_589_nm": 0.016, "abbe_number": 97, "onset_of_direct_absorption_at_1_per_μm_eV": 9.71, "onset_above_band_gap_eV": 0.21, "onset_of_direct_absorption_at_10_per_μm_eV": 10.19, "direct_absorption_at_589_nm_per_μm": 0, "efficiency_of_an_ideal_solar_cell_0.5_μm_thick_by_direct_absorption_percent": 0.0}, "ground_state": {"method": "r²SCAN", "program": "dft", "energy_above_hull_meV_per_atom": 52, "magnetic_order": "none"}, "notes_on_the_results": {"notes": ["Every transition is moved up by 1.39 eV, which makes the least direct gap 9.52 eV, as in HSE06. That is also its band gap, to within 0.02 eV.", "The transition across r²SCAN's least direct gap, at Γ, is weak: its Kane energy 2|p|²/m is 0.63 eV, as a mean over polarisations (0.00 along a, 0.00 along b and 1.9 along c). The first transition at that point whose mean Kane energy is 1 eV or more lies 0.20 eV higher.", "Some polarisation reaches 1 per μm at 9.56 eV, and at 9.74 eV all of them do, a spread of 0.17 eV. By axis, it is first reached at 9.73 eV along a, 9.74 eV along b and 9.56 eV along c.", "Up to 17 eV, the mean ε₂, smoothed, has a peak of 4.2 at 12.8 eV."]}, "run_times": {"this_property": ["HSE06 single point with band energies (11 atoms, 45 k-points, bands at 7 k-points): 26 s on 16 vCPUs (AMD EPYC).", "r²SCAN single point with independent-particle optics, 2 runs (11 atoms, 96 k-points): 20 s (1 k-point for the optics, 43 empty bands) and 6.3 min (57 empty bands) on 4 vCPUs (AMD EPYC).", "Together these used 33 vCPU-minutes."]}}